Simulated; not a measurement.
{"formula": "ZnMn3Fe8O16", "space_group": "R3m", "property": "magnetic ground state among collinear orders", "method": {"name": "r²SCAN+U (U = 1.7 eV on Mn and 2.5 eV on Fe)", "program": "dft", "known_error": "On oxides and halides with a U in our tests, it told rightly whether a magnet has a net moment or is an antiferromagnet in 158 of 184, missed measured ordered moments by 0.3 μB on average, and gave an order to 10 of 11 that really have none. Its competing phases and elements may have used any of our builds. Put on one zero, their energies agreed within 0.13 meV per atom in nine of ten, but about one magnetic run in fifty ended in another state."}, "notes": ["The moments are spins alone, and a site's is that within a sphere whose radius is about 0.4 of its atom's shortest bond.", "A label such as Mn1 counts that element's sites, in the structure's order.", "In our tests on oxides, the gap in r²SCAN with a U missed measured ones by 0.5 eV on average, and was about as often too wide as too narrow."], "caution": "Some of these results are doubtful; see the notes after them.", "values": {"magnetic_order": "ferrimagnetic", "kind_of_order_is_decided_in_this_method": true, "net_moment_μB_per_formula_unit": 25.0, "magnetisation_T": 0.94, "site_moments_μB": {"Mn1": -3.93, "Mn2": -3.93, "Mn3": -3.92, "Fe1": 4.0, "Fe2": 3.99, "Fe3": 3.99, "Fe4": 3.99, "O1": 0.26, "O2": 0.26, "O3": 0.26, "O4": 0.29, "O5": 0.26, "O6": 0.26, "O7": 0.29, "O8": 0.26}, "list_of_orders": [{"order": "the ground state's order (spins opposed in none of the Fe1–Fe4 pairs at 3.02 Å, none of the Fe1–Fe3 pairs at 3.02 Å, none of the Fe2–Fe4 pairs at 3.04 Å and all of the Fe3–Mn3 pairs at 3.54 Å)", "energy_meV_per_magnetic_atom": -129}, {"order": "spins opposed in none of the Fe1–Fe4 pairs at 3.02 Å, all of the Fe1–Fe3 pairs at 3.02 Å, none of the Fe2–Fe4 pairs at 3.04 Å and none of the Fe3–Mn3 pairs at 3.54 Å", "energy_meV_per_magnetic_atom": -119}, {"order": "spins opposed in all of the Fe1–Fe4 pairs at 3.02 Å, all of the Fe1–Fe3 pairs at 3.02 Å, none of the Fe2–Fe4 pairs at 3.04 Å and all of the Fe3–Mn3 pairs at 3.54 Å", "energy_meV_per_magnetic_atom": -118}, {"order": "parallel spins", "energy_meV_per_magnetic_atom": 0}]}, "structure": {"cell": {"a": 6.019, "c": 29.488}, "sites": [["Zn", "3a", 0, 0, 0.0003], ["Mn", "3a", 0, 0, 0.1251], ["Mn", "3a", 0, 0, 0.5001], ["Mn", "3a", 0, 0, 0.6254], ["Fe", "3a", 0, 0, 0.3125], ["Fe", "3a", 0, 0, 0.8128], ["Fe", "9b", 0.1671, 0.8329, 0.3957], ["Fe", "9b", 0.1666, 0.8334, 0.8964], ["O", "3a", 0, 0, 0.1934], ["O", "3a", 0, 0, 0.4317], ["O", "3a", 0, 0, 0.6933], ["O", "3a", 0, 0, 0.9332], ["O", "9b", 0.1518, 0.8482, 0.2692], ["O", "9b", 0.1515, 0.8485, 0.7692], ["O", "9b", 0.1797, 0.8203, 0.0225], ["O", "9b", 0.1816, 0.8184, 0.5231]], "relaxed_in": "r²SCAN+U (U = 1.7 eV on Mn and 2.5 eV on Fe)", "starting_structure": "a calculated one from the Materials Project"}, "ground_state": {"method": "r²SCAN+U", "program": "dft", "energy_above_hull_meV_per_atom": 0}, "notes_on_the_results": {"notes": ["By their coarse meshes of k-points, the list's energies can be several meV off.", "Spins are parallel out to 3.02 Å, and opposed in all of the Fe3–Mn3 pairs at 3.52 Å and in all of the Fe4–Mn3 pairs at 3.53 Å.", "This is the lowest state found from 68 collinear starts. The list's distances and energies, per Mn or Fe atom, are from rougher runs with fewer k-points, on the structure relaxed from parallel spins. With the two compared states relaxed and with the full k-points, this state lies 144 meV per Mn or Fe atom below parallel spins. The list leaves out further states, from −115 up."]}}